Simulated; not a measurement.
{"formula": "Rb3Cd2Cl7", "space_group": "I4/mmm", "property": "spin–orbit splittings at the band edges", "method": {"name": "r²SCAN with spin–orbit coupling", "program": "dft", "known_error": "In our tests on 11 semiconductors with no atom heavier than tellurium, r²SCAN's split-off energies were typically 5% under the measured ones (in Carrier and Wei, arXiv:cond-mat/0403409), while its gaps are usually too narrow, and its spin splittings have had only one test against measurement (Sakano et al., arXiv:1205.3005)."}, "notes": ["The bands, and so the gap, were made self-consistent with spin–orbit coupling, with no atom moved.", "The crystal has an inversion, which with time reversal keeps every level twofold, so no band's spins are split.", "Coordinates of k are in the reciprocal axes of the conventional cell.", "The remaining notes are on the crystal's structure and ground state.", "The gap of a halide in r²SCAN+rVV10 is typically 25 to 35% too narrow, by our tests."], "values": {"r²SCAN_gap_without_the_coupling_eV": 3.24, "r²SCAN_gap_with_the_coupling_eV": 3.24, "valence_top_at": "near k = (0.49, 0.02, 0.01)", "conduction_bottom_at": "Γ", "valence_spin_splitting_meV": 0, "valence_spin_splitting_coefficient_α_eV_Å": 0, "conduction_spin_splitting_meV": 0, "conduction_spin_splitting_coefficient_α_eV_Å": 0}, "structure": {"cell": {"a": 5.178, "c": 26.273}, "sites": [["Rb", "2a", 0, 0, 0], ["Rb", "4e", 0, 0, 0.18], ["Cd", "4e", 0, 0, 0.3999], ["Cl", "2b", 0, 0, 0.5], ["Cl", "4e", 0, 0, 0.3024], ["Cl", "8g", 0, 0.5, 0.095]], "relaxed_in": "r²SCAN+rVV10", "starting_structure": "a calculated one from the Materials Cloud three-dimensional crystals database, as copied in the data set Massive Atomic Diversity"}, "ground_state": {"method": "r²SCAN+rVV10", "program": "dft", "energy_above_hull_meV_per_atom": 15, "magnetic_order": "none"}, "notes_on_the_results": {"notes": ["Without the coupling, neither edge is a threefold level that lies clear of the other bands, so no split-off energy is given."]}, "run_times": {"this_property": ["r²SCAN single point, 2 runs (12 atoms): 7 s (25 k-points) and 13 s (100 k-points) on 4 vCPUs (AMD EPYC).", "r²SCAN single point with band energies, 2 runs (12 atoms, 25 k-points): 12 s (bands at 16 k-points) and 18 s (bands at 32 k-points) on 4 vCPUs (AMD EPYC).", "r²SCAN+SOC single point with band energies (12 atoms, 25 k-points, with a search for the band edges over many further k-points): 34 s on 16 vCPUs (AMD EPYC).", "Together these used 12 vCPU-minutes."]}}